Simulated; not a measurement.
{"formula": "W2SeS3", "space_group": "Pm", "property": "Seebeck coefficient against doping and temperature", "of": {"carriers": "holes"}, "method": {"name": "Boltzmann equation at a constant relaxation time, on r²SCAN's bands with spin–orbit coupling and without rVV10", "program": "The DFT code and BoltzTraP2 26.3.1"}, "notes": ["BoltzTraP2 interpolated the bands from 544 k-points that symmetry leaves distinct, and misses further points near the edges by about 1 meV.", "Each mass is that of one parabolic band with as many holes and the same conductivity or Seebeck coefficient. Those are of the holes alone, and count the undoped crystal's own among them.", "The values without an axis are for grains of all orientations side by side. In so low a symmetry the axes are the conductivity's principal ones, which are found anew at each doping and temperature.", "While one sign of carrier conducts, the coefficient depends on how the relaxation time changes with energy, and not on its length. The second set of values has scattering in proportion to the density of states, which in doped crystals missed measurements by more, nearly always falling short, and sometimes had the wrong sign.", "Doping only moves the Fermi level in the static crystal's bands, which is crude at 10²¹ per cm³. Phonon drag and polarons are left out, and whether the crystal can be so doped or so heated isn't calculated.", "The remaining notes are on the crystal's structure and ground state.", "The gap in r²SCAN+rVV10 is typically 20 to 30% too narrow, by our tests.", "With spin–orbit coupling a gap in r²SCAN+rVV10 is usually too narrow, so it needn't be nearer the real one than the gap without."], "caution": "Some of these results are doubtful; see the notes after them.", "values": {"net_doping_per_cm3": [1e+18, 1e+19, 1e+20, 1e+21], "seebeck_coefficient_microvolt_per_K": {"300 K": [449, 255, 93, 38], "600 K": [540, 343, 161, 67], "900 K": [544, 401, 214, 91]}, "seebeck_coefficient_with_scattering_by_density_of_states_microvolt_per_K": {"300 K": [400, 210, 64, 1], "600 K": [490, 294, 118, 10], "900 K": [521, 343, 156, 23]}, "seebeck_coefficient_by_axis_microvolt_per_K": {"best conducting": {"300 K": [449, 255, 93, 43], "600 K": [540, 344, 162, 73], "900 K": [543, 404, 218, 100]}, "second": {"300 K": [449, 255, 93, 43], "600 K": [540, 344, 162, 72], "900 K": [544, 403, 217, 94]}, "third": {"300 K": [448, 254, 93, 25], "600 K": [538, 341, 159, 49], "900 K": [544, 395, 206, 71]}}, "conductivity_over_relaxation_time_1e18_per_ohm_m_s": {"300 K": [0.04, 0.39, 3.9, 36], "600 K": [0.039, 0.39, 3.8, 35], "900 K": [0.04, 0.38, 3.7, 34]}, "conductivity_over_relaxation_time_by_axis_1e18_per_ohm_m_s": {"best conducting": {"300 K": [0.042, 0.42, 4.1, 40], "600 K": [0.041, 0.41, 4.0, 39], "900 K": [0.043, 0.4, 4.0, 39]}, "second": {"300 K": [0.041, 0.41, 4.1, 40], "600 K": [0.041, 0.41, 4.0, 39], "900 K": [0.043, 0.4, 3.9, 38]}, "third": {"300 K": [0.036, 0.35, 3.5, 27], "600 K": [0.035, 0.34, 3.4, 26], "900 K": [0.035, 0.33, 3.2, 25]}}, "undoped_seebeck_coefficient_microvolt_per_K": {"600 K": -102, "900 K": -63}, "undoped_seebeck_coefficient_with_scattering_by_density_of_states_microvolt_per_K": {"600 K": 316, "900 K": 310}, "undoped_seebeck_coefficient_by_axis_microvolt_per_K": {"best conducting": {"600 K": -115, "900 K": -89}, "second": {"600 K": -105, "900 K": -81}, "third": {"600 K": -81, "900 K": -5}}, "undoped_conductivity_over_relaxation_time_1e18_per_ohm_m_s": {"600 K": 0.00027, "900 K": 0.014}, "undoped_conductivity_over_relaxation_time_by_axis_1e18_per_ohm_m_s": {"best conducting": {"600 K": 0.00029, "900 K": 0.016}, "second": {"600 K": 0.00029, "900 K": 0.016}, "third": {"600 K": 0.00024, "900 K": 0.012}}, "undoped_carriers_of_each_sign_per_cm3": {"600 K": 3300000000000000.0, "900 K": 1.9e+17}, "fermi_level_below_the_valence_band_top_eV": {"300 K": [-0.07, 0.0, 0.1, 0.44], "600 K": [-0.19, -0.07, 0.08, 0.43], "900 K": [-0.34, -0.16, 0.05, 0.41]}, "conductivity_mass_in_electron_masses": {"300 K": [0.71, 0.71, 0.73, 0.79], "600 K": [0.73, 0.73, 0.74, 0.8], "900 K": [0.75, 0.75, 0.76, 0.83]}, "seebeck_mass_in_electron_masses": {"300 K": [0.71, 0.71, 0.71, 1.3], "600 K": [0.72, 0.72, 0.73, 1.1], "900 K": [0.75, 0.76, 0.78, 1.1]}, "highest_power_factor_over_relaxation_time_1e10_W_per_m_K2_s": {"300 K": 5.2, "600 K": 16, "900 K": 28}, "doping_at_that_power_factor_per_cm3": {"300 K": 1e+21, "600 K": 1e+21, "900 K": 1e+21}, "seebeck_coefficient_at_that_power_factor_microvolt_per_K": {"300 K": 38, "600 K": 67, "900 K": 91}, "with_a_coefficient_of_at_least_100_microvolt_per_K": {"highest_power_factor_over_relaxation_time_1e10_W_per_m_K2_s": {"300 K": 3.5, "600 K": 10, "900 K": 27}, "doping_at_that_power_factor_per_cm3": {"300 K": 5e+19, "600 K": 3e+20, "900 K": 8e+20}, "seebeck_coefficient_at_that_power_factor_microvolt_per_K": {"300 K": 129, "600 K": 101, "900 K": 101}}, "gap_of_these_bands_eV": 1.01}, "structure": {"cell": {"a": 5.544, "b": 3.204, "c": 7.343, "beta": 120.31}, "sites": [["W", "1a", 0, 0, 0], ["W", "1b", 0.4943, 0.5, 0.9994], ["Se", "1a", 0.8442, 0, 0.2696], ["S", "1a", 0.5032, 0, 0.758], ["S", "1b", -0.0016, 0.5, 0.7539], ["S", "1b", 0.3274, 0.5, 0.2443]], "relaxed_in": "r²SCAN+rVV10", "starting_structure": "a calculated one from the Open Quantum Materials Database"}, "ground_state": {"method": "r²SCAN+rVV10", "program": "dft", "energy_above_hull_meV_per_atom": 3, "magnetic_order": "none"}, "notes_on_the_results": {"notes": ["The undoped crystal's own electrons and holes change the coefficient by 10 μV/K or more up to 10¹⁸ per cm³ at 900 K, and the second set's often at heavier doping and lower temperature too. Those values hang on the gap, and on giving electrons and holes the same relaxation time. r²SCAN usually makes a gap too narrow. HSE06 gives these bands a gap of 1.39 eV.", "The bands have a gap of 1.01 eV, against a gap of 1.14 eV without spin–orbit coupling.", "Within 0.3 eV of their top, the valence bands have maxima at the zone-boundary point k = (0, 0, 0.5) (one valley). Here k is in the reciprocal axes of the conventional cell. Valleys with a barrier of under 15 meV between them count as one.", "The undoped values hang on the gap, and the coefficient above all on the assumption that electrons and holes have the same relaxation time. At 600 and 900 K the two sets disagree even in its sign, so the bands alone don't settle it. At 600 K they hold only for a perfect crystal, since a real one's defects can outnumber so few carriers. At 300 K the gap is too wide for the sums to give them.", "The highest power factor is sought among the dopings of 10¹⁷ to 10²¹ per cm³ that give the coefficient the carriers' own sign, and leave the Fermi level within 0.5 eV of the gap. At 300, 600 and 900 K it is still rising at one of those limits. At 300, 600 and 900 K its coefficient is under 100 μV/K in size, so the carriers' own conduction of heat would leave a poor thermoelectric.", "The remaining notes are on the crystal's structure and ground state.", "The crystal's relaxation moved far from the starting structure."], "on_the_method": {"known_error": "In our only tests with gaps over 1 eV in r²SCAN, on three oxides and TiCoSb, whose gaps reach 2.2 eV, it fell short of all 14 measured coefficients, typically by a third."}}, "run_times": {"this_property": ["r²SCAN single point, 2 runs (6 atoms): 7 s (72 k-points) and 13 s (320 k-points) on 4 vCPUs (AMD EPYC).", "r²SCAN single point with band energies, 2 runs (6 atoms, 72 k-points): 9 s (bands at 40 k-points) and 18 s (bands at 165 k-points) on 4 vCPUs (AMD EPYC).", "r²SCAN+SOC single point with band energies, 3 runs (6 atoms, 72 k-points): from 15 s (bands at 95 k-points) to 30 s (bands at 303 k-points) on 16 vCPUs (AMD EPYC), summing to 60 s.", "BoltzTraP2, band interpolation and Boltzmann transport (6 atoms, 12 bands, 544 irreducible k-points): 9 s on 4 vCPUs (AMD EPYC).", "BoltzTraP2, band interpolation and search for valleys (6 atoms, 12 bands, 544 irreducible k-points): 5 s on 4 vCPUs (AMD EPYC).", "Together these used 20 vCPU-minutes."]}}